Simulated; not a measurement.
{"material": "amorphous Si₀.₆Al₀.₄O₁.₈ on InAs", "family": "amorphous insulators on silicon, germanium and other cubic channels", "design": {"channel": "InAs", "host": "Si", "guest": "Al", "share": 0.4, "nitrogen": 0}, "what": "one periodic stack of amorphous Si₀.₆Al₀.₄O₁.₈ and InAs(001), with two interfaces", "formula": "Al26In48As40O129Si39", "method": "A stack is periodic, with two abrupt interfaces on InAs(001), and has no native oxide, interlayer, hydrogen or fixed charge. Both of the channel's faces end in In. The insulator has just enough extra anions to take the electrons of the faces' cut bonds. The insulator was melted and quenched between the faces by the learned potential PET-MAD, with every mass set to 25 u, under restraints that keep the channel whole, its back bonds free of anions, the anions apart and the film unpolarised. Then r²SCAN relaxed it for up to about eight steps at one k-point, with the channel's inner planes held, and lined up the two sides by the potentials at their atoms. The insulator's edges are medians over 6 cells of the glass alone, which PET-MAD quenched and r²SCAN relaxed. They are from PBE0 with 1/ε∞ of exact exchange, in one snapshot of PET-MAD's zero-point and 300 K vibrations. The channel's edges are HSE06's at r²SCAN's lattice, with the valence edge raised as spin–orbit coupling raises r²SCAN's. The code is our DFT code, but for the channel's lattice and spin–orbit shift and the glass's ε∞, which are VASP's.", "check_against_measurements": {"summary": "This method failed its check, against internal photoemission from one group on 12 channels and photoemission from seven groups on silicon. Between channels, a change in the insulator's conduction edge over the channel's valence edge was 0.68 eV off (root mean square), where 0.5 was allowed and predicting no change gives 0.70. A change of insulator was 0.69 eV off for electrons, against 0.64, and 0.87 for holes, against 0.92. Without silica, both were about twice as far off as predicting no change. Against internal photoemission, the conduction edges of insulators other than silica lay 0.5 eV too low on silicon, on average, and 0.5 eV too high on germanium. Barriers for holes were 0.7 eV too high on average, and Al₂O₃'s and HfO₂'s on silicon 0.9 to 2.3 eV too high. Nine of the alloy channels weren't compared, SiGe among them. The channel's gap, which the barrier for electrons subtracts, is unchecked, as are the density, the permittivity and the bonds.", "properties": {}}, "caveats": ["The potential feels no long-range field, and it sets where the ions near the interface end up, and so the interface's dipole. Melting eight pairs again in r²SCAN moved their mean barriers by up to 0.7 eV, and the standard errors leave that out.", "A stack has a gap if r²SCAN gives it over 0.3 eV at its one k-point. The others are averaged in, and the mean is unsound if they are the majority.", "By our own rule, a cell is partly crystallised if its cations' strongest Bragg peak is over half a perfect crystal's. Glassy ones have 0.15 to 0.4 of it, and some lie between.", "The hybrid's gaps of these glasses can miss those of real films by about 2 eV either way. Silica's is 9.9 eV against a measured 8.9 (Afanas'ev and Stesmans, 2000)."], "this_stack": {"electron_barrier_ev": 5.319, "hole_barrier_ev": 3.153, "r2scan_gap_at_one_k_point_ev": 1.298}, "mean_of_all_stacks": {"electron_barrier_ev": 5.133, "hole_barrier_ev": 3.338, "percent_with_a_gap": 90.0}, "partly_crystallised": false, "strongest_bragg_peak_of_the_cations": 0.159, "mean_atom_of_the_channel_faces": {"bonds_to_insulator_anions": 2.25, "bonds_to_insulator_cations": 0.375, "bonds_along_the_face": 0.0, "share_with_under_four_bonds": 0.062}, "largest_force_left_ev_angstrom": 0.123, "quench_ps": 13.8, "structure_from_learned_potential": {"lattice_angstrom": [[12.219, 0.0, 0.0], [0.0, 12.219, 0.0], [0.0, 0.0, 35.712]], "sites_fractional": [["In", 0.9951, 0.007, 0.4082], ["In", 0.2306, 0.2257, 0.4272], ["In", 0.0016, 0.5065, 0.4343], ["In", 0.268, 0.7757, 0.4219], ["In", 0.5418, 0.0171, 0.4214], ["In", 0.7339, 0.248, 0.4241], ["In", 0.5161, 0.5266, 0.4268], ["In", 0.7472, 0.7203, 0.4271], ["As", 0.124, 0.3778, 0.3893], ["As", 0.3785, 0.1219, 0.3864], ["As", 0.1285, 0.8714, 0.3788], ["As", 0.3751, 0.6327, 0.3836], ["As", 0.6171, 0.3803, 0.3842], ["As", 0.8647, 0.1416, 0.3778], ["As", 0.6394, 0.8668, 0.3844], ["As", 0.8754, 0.6085, 0.3842], ["In", 0.0055, 0.2614, 0.341], ["In", 0.2576, 0.0045, 0.3403], ["In", 0.9935, 0.7403, 0.3415], ["In", 0.2486, 0.5009, 0.3433], ["In", 0.4978, 0.251, 0.3421], ["In", 0.75, 0.9992, 0.3399], ["In", 0.5016, 0.7547, 0.3414], ["In", 0.7457, 0.494, 0.3409], ["As", 0.125, 0.125, 0.2994], ["As", 0.375, 0.375, 0.2994], ["As", 0.125, 0.625, 0.2994], ["As", 0.375, 0.875, 0.2994], ["As", 0.625, 0.125, 0.2994], ["As", 0.875, 0.375, 0.2994], ["As", 0.625, 0.625, 0.2994], ["As", 0.875, 0.875, 0.2994], ["In", 0.0, 0.0, 0.2566], ["In", 0.25, 0.25, 0.2566], ["In", 0.0, 0.5, 0.2566], ["In", 0.25, 0.75, 0.2566], ["In", 0.5, 0.0, 0.2566], ["In", 0.75, 0.25, 0.2566], ["In", 0.5, 0.5, 0.2566], ["In", 0.75, 0.75, 0.2566], ["As", 0.125, 0.375, 0.2138], ["As", 0.375, 0.125, 0.2138], ["As", 0.125, 0.875, 0.2138], ["As", 0.375, 0.625, 0.2138], ["As", 0.625, 0.375, 0.2138], ["As", 0.875, 0.125, 0.2138], ["As", 0.625, 0.875, 0.2138], ["As", 0.875, 0.625, 0.2138], ["In", 0.0, 0.25, 0.1711], ["In", 0.25, 0.0, 0.1711], ["In", 0.0, 0.75, 0.1711], ["In", 0.25, 0.5, 0.1711], ["In", 0.5, 0.25, 0.1711], ["In", 0.75, 0.0, 0.1711], ["In", 0.5, 0.75, 0.1711], ["In", 0.75, 0.5, 0.1711], ["As", 0.125, 0.125, 0.1283], ["As", 0.375, 0.375, 0.1283], ["As", 0.125, 0.625, 0.1283], ["As", 0.375, 0.875, 0.1283], ["As", 0.625, 0.125, 0.1283], ["As", 0.875, 0.375, 0.1283], ["As", 0.625, 0.625, 0.1283], ["As", 0.875, 0.875, 0.1283], ["In", 0.997, 0.0074, 0.0855], ["In", 0.2428, 0.2563, 0.0862], ["In", 0.006, 0.494, 0.0867], ["In", 0.2594, 0.7456, 0.0867], ["In", 0.4996, 0.9989, 0.086], ["In", 0.7548, 0.247, 0.0844], ["In", 0.4984, 0.5047, 0.087], ["In", 0.754, 0.7481, 0.0845], ["As", 0.1256, 0.3817, 0.0378], ["As", 0.3764, 0.1359, 0.0463], ["As", 0.1415, 0.8883, 0.049], ["As", 0.3951, 0.6413, 0.0424], ["As", 0.6332, 0.3862, 0.0466], ["As", 0.8831, 0.1337, 0.0381], ["As", 0.6222, 0.873, 0.0436], ["As", 0.8976, 0.6281, 0.0454], ["In", 0.9926, 0.2722, 0.9902], ["In", 0.236, 0.0288, 0.0052], ["In", 0.0161, 0.7752, 0.007], ["In", 0.2763, 0.5036, 0.0053], ["In", 0.489, 0.2754, 0.0076], ["In", 0.7593, 0.9874, 0.0029], ["In", 0.5495, 0.7354, 0.9903], ["In", 0.7559, 0.5223, 0.005], ["O", 0.2451, 0.5947, 0.9575], ["O", 0.2625, 0.2903, 0.4774], ["O", 0.8854, 0.8879, 0.6793], ["Si", 0.5592, 0.0998, 0.5754], ["O", 0.3804, 0.3898, 0.764], ["O", 0.8009, 0.9855, 0.7367], ["O", 0.8215, 0.7121, 0.4871], ["Si", 0.9207, 0.3263, 0.4926], ["O", 0.4102, 0.9592, 0.7394], ["Al", 0.2915, 0.7702, 0.5504], ["O", 0.9983, 0.6467, 0.5292], ["Si", 0.6161, 0.1531, 0.9456], ["O", 0.8218, 0.7703, 0.7365], ["O", 0.9797, 0.4362, 0.8922], ["O", 0.6408, 0.8963, 0.6839], ["Al", 0.0621, 0.9839, 0.8717], ["O", 0.3139, 0.6039, 0.654], ["O", 0.318, 0.805, 0.9321], ["O", 0.6179, 0.6385, 0.4476], ["O", 0.1819, 0.0346, 0.8481], ["O", 0.1206, 0.133, 0.9808], ["Si", 0.3622, 0.5028, 0.6788], ["O", 0.1066, 0.0664, 0.5201], ["O", 0.0038, 0.9006, 0.7388], ["O", 0.6227, 0.3531, 0.7168], ["O", 0.0231, 0.2441, 0.4856], ["O", 0.0912, 0.0133, 0.6493], ["O", 0.8638, 0.8463, 0.9997], ["O", 0.0489, 0.5104, 0.8151], ["Si", 0.8685, 0.7783, 0.5973], ["Si", 0.3488, 0.8978, 0.7045], ["O", 0.2557, 0.1568, 0.6422], ["Si", 0.1517, 0.4282, 0.8143], ["O", 0.5088, 0.8708, 0.9479], ["Si", 0.2148, 0.014, 0.5393], ["Si", 0.2678, 0.3788, 0.7417], ["O", 0.1285, 0.5772, 0.6124], ["Al", 0.0306, 0.509, 0.5346], ["O", 0.3836, 0.4473, 0.4471], ["Si", 0.6334, 0.7206, 0.6185], ["Al", 0.772, 0.1672, 0.6261], ["O", 0.0861, 0.7926, 0.9572], ["O", 0.5973, 0.7028, 0.6612], ["O", 0.8286, 0.0349, 0.6377], ["Al", 0.9067, 0.2858, 0.7436], ["O", 0.6069, 0.0673, 0.7615], ["Si", 0.7567, 0.7969, 0.5174], ["O", 0.7465, 0.8072, 0.6214], ["Si", 0.5668, 0.6871, 0.7776], ["O", 0.025, 0.6634, 0.4555], ["Si", 0.7344, 0.225, 0.8742], ["O", 0.7595, 0.0981, 0.8689], ["O", 0.3597, 0.0668, 0.8074], ["O", 0.5192, 0.4207, 0.5963], ["Si", 0.3756, 0.3591, 0.481], ["O", 0.3466, 0.016, 0.9593], ["Si", 0.1449, 0.1792, 0.7388], ["O", 0.6623, 0.1298, 0.9861], ["O", 0.6251, 0.4268, 0.9572], ["Al", 0.0941, 0.3546, 0.8899], ["O", 0.7657, 0.4508, 0.9036], ["Si", 0.9663, 0.7117, 0.4925], ["Si", 0.3878, 0.9129, 0.9335], ["Al", 0.4796, 0.0155, 0.7764], ["Al", 0.615, 0.4845, 0.6964], ["O", 0.4232, 0.8509, 0.5322], ["O", 0.6622, 0.1367, 0.5983], ["O", 0.9443, 0.0069, 0.8444], ["O", 0.5313, 0.9878, 0.8261], ["O", 0.8789, 0.894, 0.4323], ["O", 0.1169, 0.0974, 0.4439], ["O", 0.8301, 0.3803, 0.9723], ["Al", 0.4888, 0.4693, 0.9478], ["O", 0.166, 0.3935, 0.7706], ["O", 0.5508, 0.1635, 0.5366], ["Si", 0.2203, 0.0458, 0.8057], ["O", 0.4406, 0.4162, 0.8394], ["O", 0.801, 0.1012, 0.7986], ["Si", 0.6168, 0.8817, 0.8349], ["O", 0.4293, 0.1856, 0.8756], ["O", 0.4451, 0.4095, 0.9058], ["O", 0.9161, 0.3643, 0.7823], ["O", 0.4445, 0.105, 0.5997], ["O", 0.7399, 0.5579, 0.71], ["O", 0.3386, 0.2864, 0.589], ["Al", 0.7867, 0.6379, 0.7494], ["O", 0.5799, 0.9712, 0.5624], ["O", 0.4973, 0.007, 0.4795], ["Si", 0.0248, 0.7603, 0.9178], ["O", 0.748, 0.4154, 0.577], ["Si", 0.8204, 0.0264, 0.8356], ["O", 0.3748, 0.4332, 0.5198], ["O", 0.8455, 0.4939, 0.8354], ["O", 0.8375, 0.3509, 0.7045], ["O", 0.6248, 0.276, 0.8585], ["O", 0.1318, 0.3282, 0.8433], ["Al", 0.6508, 0.4709, 0.6056], ["Si", 0.0516, 0.1167, 0.4836], ["O", 0.492, 0.2053, 0.9495], ["Si", 0.2898, 0.52, 0.5376], ["O", 0.1698, 0.1476, 0.7819], ["O", 0.6904, 0.4543, 0.6533], ["O", 0.6354, 0.1355, 0.4512], ["O", 0.9357, 0.0515, 0.4769], ["O", 0.9642, 0.4505, 0.5756], ["Si", 0.2053, 0.0552, 0.6667], ["Al", 0.5412, 0.1555, 0.4897], ["O", 0.477, 0.6169, 0.9511], ["O", 0.7773, 0.9157, 0.4979], ["O", 0.3481, 0.857, 0.4623], ["O", 0.8686, 0.2571, 0.6061], ["O", 0.2663, 0.4955, 0.8253], ["Si", 0.1299, 0.1555, 0.9352], ["O", 0.8387, 0.329, 0.4579], ["O", 0.7279, 0.8969, 0.9497], ["O", 0.2349, 0.8407, 0.7157], ["Si", 0.7376, 0.0798, 0.7597], ["O", 0.4763, 0.2745, 0.4767], ["O", 0.2432, 0.0885, 0.5749], ["O", 0.2106, 0.4351, 0.9], ["O", 0.0609, 0.2729, 0.9321], ["Al", 0.621, 0.9174, 0.9197], ["O", 0.6017, 0.0584, 0.9159], ["O", 0.7071, 0.6723, 0.9765], ["O", 0.6624, 0.612, 0.5977], ["O", 0.3126, 0.9798, 0.6702], ["Al", 0.3999, 0.4867, 0.7984], ["O", 0.7422, 0.9192, 0.8275], ["O", 0.3666, 0.4019, 0.6486], ["O", 0.464, 0.6086, 0.7869], ["O", 0.3045, 0.6469, 0.5256], ["Al", 0.8028, 0.7778, 0.9608], ["O", 0.2836, 0.7256, 0.5956], ["O", 0.939, 0.4919, 0.6558], ["O", 0.5673, 0.7424, 0.7352], ["O", 0.7126, 0.2052, 0.6683], ["Al", 0.1838, 0.5712, 0.9126], ["Si", 0.7372, 0.3793, 0.9399], ["O", 0.2529, 0.1875, 0.9236], ["O", 0.4816, 0.5278, 0.6946], ["O", 0.8955, 0.7389, 0.9279], ["Si", 0.3229, 0.1591, 0.6024], ["O", 0.7079, 0.2463, 0.924], ["Al", 0.3819, 0.1339, 0.9222], ["O", 0.3135, 0.0308, 0.5087], ["O", 0.1677, 0.0655, 0.7131], ["O", 0.3957, 0.9914, 0.8954], ["Si", 0.8806, 0.8811, 0.7264], ["Al", 0.961, 0.9648, 0.6429], ["O", 0.8424, 0.2935, 0.8658], ["Si", 0.3947, 0.3978, 0.6048], ["Al", 0.4265, 0.0573, 0.8521], ["Al", 0.1415, 0.9178, 0.7398], ["O", 0.1968, 0.9373, 0.783], ["O", 0.9844, 0.8446, 0.4949], ["O", 0.9006, 0.5747, 0.7669], ["Si", 0.8932, 0.9257, 0.4759], ["O", 0.4088, 0.411, 0.984], ["O", 0.9758, 0.4501, 0.4918], ["O", 0.0733, 0.645, 0.9031], ["O", 0.2393, 0.2603, 0.7229], ["O", 0.6801, 0.6248, 0.781], ["O", 0.0207, 0.2128, 0.7315], ["Si", 0.3932, 0.9355, 0.4943], ["O", 0.4357, 0.8176, 0.6848], ["O", 0.3188, 0.6069, 0.891], ["Al", 0.4937, 0.3174, 0.8694], ["O", 0.8741, 0.3009, 0.5334], ["O", 0.3199, 0.5093, 0.5855], ["O", 0.7725, 0.1999, 0.7398], ["O", 0.9505, 0.8755, 0.6056], ["Al", 0.3353, 0.4717, 0.8726], ["O", 0.0688, 0.0655, 0.9118], ["O", 0.167, 0.4811, 0.5332], ["Al", 0.9895, 0.5483, 0.6165], ["Si", 0.5465, 0.8489, 0.5542], ["Al", 0.7555, 0.9193, 0.6576], ["Si", 0.7211, 0.2769, 0.7045], ["Si", 0.2532, 0.6119, 0.6145], ["Si", 0.9265, 0.4876, 0.7984], ["Si", 0.562, 0.7924, 0.6936], ["O", 0.5409, 0.7846, 0.5932], ["Al", 0.3522, 0.6683, 0.9337], ["O", 0.5678, 0.7945, 0.8058], ["Si", 0.8639, 0.4261, 0.873], ["O", 0.2702, 0.4714, 0.7093], ["O", 0.0491, 0.8512, 0.8868], ["O", 0.9097, 0.6613, 0.6073], ["O", 0.8224, 0.7856, 0.555], ["O", 0.6035, 0.8509, 0.878], ["Al", 0.8201, 0.4764, 0.6782], ["O", 0.2076, 0.8837, 0.5443], ["O", 0.6268, 0.7871, 0.5242], ["Si", 0.861, 0.3531, 0.5756]]}, "structure_after_r2scan": {"lattice_angstrom": [[12.219, 0.0, 0.0], [0.0, 12.219, 0.0], [0.0, 0.0, 35.712]], "sites_fractional": [["In", 0.9896, 0.9949, 0.4099], ["In", 0.229, 0.2188, 0.4282], ["In", 0.9903, 0.4902, 0.4359], ["In", 0.2698, 0.7642, 0.4225], ["In", 0.5382, 0.0117, 0.4237], ["In", 0.7312, 0.2413, 0.4252], ["In", 0.519, 0.526, 0.4293], ["In", 0.7514, 0.7221, 0.4262], ["As", 0.1209, 0.3718, 0.3902], ["As", 0.3778, 0.1175, 0.3874], ["As", 0.1275, 0.864, 0.3805], ["As", 0.3771, 0.6242, 0.3833], ["As", 0.6159, 0.3768, 0.3856], ["As", 0.8635, 0.1342, 0.3794], ["As", 0.6354, 0.8654, 0.3845], ["As", 0.8751, 0.6017, 0.3842], ["In", 0.0024, 0.2573, 0.3419], ["In", 0.2544, 0.0008, 0.3414], ["In", 0.9912, 0.7367, 0.3419], ["In", 0.2449, 0.4965, 0.3438], ["In", 0.4956, 0.2488, 0.343], ["In", 0.7463, 0.9965, 0.3402], ["In", 0.4991, 0.7528, 0.3417], ["In", 0.7431, 0.4911, 0.3414], ["As", 0.125, 0.125, 0.2994], ["As", 0.375, 0.375, 0.2994], ["As", 0.125, 0.625, 0.2994], ["As", 0.375, 0.875, 0.2994], ["As", 0.625, 0.125, 0.2994], ["As", 0.875, 0.375, 0.2994], ["As", 0.625, 0.625, 0.2994], ["As", 0.875, 0.875, 0.2994], ["In", 0.0, 0.0, 0.2566], ["In", 0.25, 0.25, 0.2566], ["In", 0.0, 0.5, 0.2566], ["In", 0.25, 0.75, 0.2566], ["In", 0.5, 0.0, 0.2566], ["In", 0.75, 0.25, 0.2566], ["In", 0.5, 0.5, 0.2566], ["In", 0.75, 0.75, 0.2566], ["As", 0.125, 0.375, 0.2138], ["As", 0.375, 0.125, 0.2138], ["As", 0.125, 0.875, 0.2138], ["As", 0.375, 0.625, 0.2138], ["As", 0.625, 0.375, 0.2138], ["As", 0.875, 0.125, 0.2138], ["As", 0.625, 0.875, 0.2138], ["As", 0.875, 0.625, 0.2138], ["In", 0.0, 0.25, 0.1711], ["In", 0.25, 0.0, 0.1711], ["In", 0.0, 0.75, 0.1711], ["In", 0.25, 0.5, 0.1711], ["In", 0.5, 0.25, 0.1711], ["In", 0.75, 0.0, 0.1711], ["In", 0.5, 0.75, 0.1711], ["In", 0.75, 0.5, 0.1711], ["As", 0.125, 0.125, 0.1283], ["As", 0.375, 0.375, 0.1283], ["As", 0.125, 0.625, 0.1283], ["As", 0.375, 0.875, 0.1283], ["As", 0.625, 0.125, 0.1283], ["As", 0.875, 0.375, 0.1283], ["As", 0.625, 0.625, 0.1283], ["As", 0.875, 0.875, 0.1283], ["In", 0.9964, 0.007, 0.0851], ["In", 0.2442, 0.2542, 0.0857], ["In", 0.0066, 0.4925, 0.0862], ["In", 0.2591, 0.7453, 0.0865], ["In", 0.5005, 0.997, 0.0857], ["In", 0.7544, 0.2467, 0.0843], ["In", 0.4986, 0.5038, 0.0866], ["In", 0.7537, 0.7478, 0.0839], ["As", 0.1226, 0.3749, 0.0377], ["As", 0.3746, 0.1306, 0.046], ["As", 0.1381, 0.8843, 0.0489], ["As", 0.392, 0.6384, 0.0417], ["As", 0.6308, 0.3829, 0.0461], ["As", 0.8784, 0.1291, 0.0378], ["As", 0.6158, 0.8653, 0.0433], ["As", 0.895, 0.6243, 0.0449], ["In", 0.9906, 0.2622, 0.9904], ["In", 0.2331, 0.0234, 0.0051], ["In", 0.0118, 0.7715, 0.0065], ["In", 0.2731, 0.4964, 0.0058], ["In", 0.4888, 0.2684, 0.0073], ["In", 0.753, 0.9808, 0.0032], ["In", 0.5436, 0.7245, 0.9895], ["In", 0.7555, 0.5144, 0.0045], ["O", 0.2409, 0.5833, 0.9574], ["O", 0.255, 0.2933, 0.4772], ["O", 0.8751, 0.873, 0.6806], ["Si", 0.5494, 0.0907, 0.5765], ["O", 0.3692, 0.3726, 0.7649], ["O", 0.7916, 0.9711, 0.738], ["O", 0.8146, 0.6983, 0.4895], ["Si", 0.9155, 0.3151, 0.4937], ["O", 0.4, 0.9464, 0.7396], ["Al", 0.2846, 0.7594, 0.552], ["O", 0.9904, 0.632, 0.5317], ["Si", 0.6094, 0.1433, 0.9459], ["O", 0.8101, 0.7558, 0.7377], ["O", 0.9698, 0.4261, 0.8933], ["O", 0.6305, 0.8815, 0.6846], ["Al", 0.0542, 0.9742, 0.8719], ["O", 0.3031, 0.5908, 0.6555], ["O", 0.3127, 0.7931, 0.9332], ["O", 0.6187, 0.6439, 0.4471], ["O", 0.1741, 0.024, 0.8487], ["O", 0.1141, 0.1243, 0.9812], ["Si", 0.3526, 0.4897, 0.6798], ["O", 0.0963, 0.0523, 0.5208], ["O", 0.9931, 0.8851, 0.7404], ["O", 0.6127, 0.3372, 0.7168], ["O", 0.0115, 0.2274, 0.4852], ["O", 0.0797, 0.9997, 0.6503], ["O", 0.8579, 0.8405, 0.0009], ["O", 0.0392, 0.4975, 0.8151], ["Si", 0.8587, 0.7605, 0.5987], ["Si", 0.3385, 0.8835, 0.7051], ["O", 0.245, 0.1419, 0.6425], ["Si", 0.1413, 0.4145, 0.8143], ["O", 0.5034, 0.8593, 0.9486], ["Si", 0.2066, 0.0013, 0.5392], ["Si", 0.2572, 0.364, 0.742], ["O", 0.1189, 0.5623, 0.6133], ["Al", 0.0262, 0.4955, 0.5372], ["O", 0.3863, 0.4479, 0.4497], ["Si", 0.623, 0.7069, 0.619], ["Al", 0.7646, 0.151, 0.6269], ["O", 0.0852, 0.7883, 0.9574], ["O", 0.5852, 0.6879, 0.6615], ["O", 0.8193, 0.0174, 0.6377], ["Al", 0.8967, 0.2717, 0.7444], ["O", 0.5978, 0.0536, 0.7624], ["Si", 0.749, 0.7845, 0.5187], ["O", 0.7375, 0.79, 0.623], ["Si", 0.5564, 0.6731, 0.7779], ["O", 0.0122, 0.6458, 0.4575], ["Si", 0.7271, 0.2128, 0.8744], ["O", 0.7517, 0.0854, 0.8703], ["O", 0.3505, 0.0517, 0.8075], ["O", 0.5107, 0.4059, 0.5974], ["Si", 0.3716, 0.3555, 0.4819], ["O", 0.3443, 0.0046, 0.9602], ["Si", 0.135, 0.1643, 0.7391], ["O", 0.6552, 0.1232, 0.9867], ["O", 0.6153, 0.4122, 0.9572], ["Al", 0.0843, 0.345, 0.8899], ["O", 0.7562, 0.4398, 0.9037], ["Si", 0.9569, 0.6951, 0.4947], ["Si", 0.3823, 0.9013, 0.9339], ["Al", 0.4704, 0.0015, 0.7764], ["Al", 0.6049, 0.4686, 0.6966], ["O", 0.4153, 0.8423, 0.5328], ["O", 0.6524, 0.1237, 0.6001], ["O", 0.9352, 0.9958, 0.8455], ["O", 0.5224, 0.9737, 0.8267], ["O", 0.8701, 0.872, 0.433], ["O", 0.1185, 0.0883, 0.4445], ["O", 0.8215, 0.3716, 0.9723], ["Al", 0.4807, 0.4572, 0.9472], ["O", 0.1554, 0.3802, 0.7708], ["O", 0.541, 0.1591, 0.5386], ["Si", 0.2111, 0.0328, 0.806], ["O", 0.4339, 0.4049, 0.8393], ["O", 0.7903, 0.0881, 0.7997], ["Si", 0.6076, 0.8678, 0.8354], ["O", 0.4215, 0.1724, 0.8753], ["O", 0.4342, 0.3957, 0.9058], ["O", 0.9063, 0.3494, 0.7833], ["O", 0.4351, 0.0943, 0.601], ["O", 0.7287, 0.5432, 0.7104], ["O", 0.3271, 0.2753, 0.5902], ["Al", 0.7751, 0.6226, 0.7497], ["O", 0.5694, 0.9631, 0.5623], ["O", 0.4925, 0.0033, 0.4816], ["Si", 0.0215, 0.7519, 0.9186], ["O", 0.7407, 0.4025, 0.5775], ["Si", 0.8111, 0.0134, 0.8365], ["O", 0.3713, 0.4236, 0.5219], ["O", 0.8365, 0.4819, 0.8357], ["O", 0.8274, 0.3373, 0.7056], ["O", 0.6169, 0.2639, 0.8594], ["O", 0.1199, 0.3153, 0.8436], ["Al", 0.642, 0.4572, 0.6059], ["Si", 0.0483, 0.1026, 0.4831], ["O", 0.4857, 0.1963, 0.9495], ["Si", 0.2857, 0.5103, 0.5392], ["O", 0.1621, 0.1353, 0.7822], ["O", 0.6819, 0.4397, 0.6536], ["O", 0.6324, 0.1311, 0.4535], ["O", 0.9367, 0.031, 0.473], ["O", 0.9572, 0.4337, 0.5773], ["Si", 0.1947, 0.0404, 0.6671], ["Al", 0.5354, 0.1502, 0.4915], ["O", 0.4717, 0.6046, 0.9505], ["O", 0.7738, 0.9032, 0.499], ["O", 0.3563, 0.8502, 0.4604], ["O", 0.8595, 0.2421, 0.6067], ["O", 0.2568, 0.4798, 0.8256], ["Si", 0.1242, 0.1447, 0.9352], ["O", 0.8371, 0.3293, 0.4577], ["O", 0.721, 0.8872, 0.9501], ["O", 0.2258, 0.8253, 0.7171], ["Si", 0.7284, 0.066, 0.7604], ["O", 0.4677, 0.2659, 0.4771], ["O", 0.2366, 0.0778, 0.5742], ["O", 0.2018, 0.4239, 0.8999], ["O", 0.0558, 0.2625, 0.9322], ["Al", 0.6144, 0.9063, 0.9197], ["O", 0.5933, 0.0468, 0.9171], ["O", 0.7026, 0.6642, 0.9776], ["O", 0.6498, 0.5981, 0.5978], ["O", 0.3008, 0.9638, 0.6705], ["Al", 0.3898, 0.4726, 0.7982], ["O", 0.7338, 0.9056, 0.8292], ["O", 0.3585, 0.3891, 0.6498], ["O", 0.4526, 0.5958, 0.7875], ["O", 0.3019, 0.6369, 0.5272], ["Al", 0.7973, 0.7706, 0.962], ["O", 0.2732, 0.7128, 0.5969], ["O", 0.9314, 0.4795, 0.6582], ["O", 0.5564, 0.7286, 0.7357], ["O", 0.7081, 0.1872, 0.6696], ["Al", 0.1781, 0.5599, 0.9127], ["Si", 0.7286, 0.3679, 0.9399], ["O", 0.2483, 0.1745, 0.9251], ["O", 0.4719, 0.514, 0.6961], ["O", 0.894, 0.7297, 0.931], ["Si", 0.313, 0.1473, 0.6029], ["O", 0.7017, 0.2347, 0.9244], ["Al", 0.3777, 0.1222, 0.9222], ["O", 0.3019, 0.0173, 0.5073], ["O", 0.1582, 0.0507, 0.7137], ["O", 0.3893, 0.979, 0.8959], ["Si", 0.8702, 0.8658, 0.7274], ["Al", 0.9511, 0.9479, 0.6438], ["O", 0.8353, 0.2815, 0.8665], ["Si", 0.3856, 0.3853, 0.6058], ["Al", 0.4169, 0.0435, 0.852], ["Al", 0.1311, 0.9013, 0.7408], ["O", 0.1837, 0.9238, 0.7842], ["O", 0.9793, 0.828, 0.4961], ["O", 0.8896, 0.5598, 0.767], ["Si", 0.8887, 0.9067, 0.4765], ["O", 0.4038, 0.4026, 0.9848], ["O", 0.9755, 0.435, 0.4945], ["O", 0.0677, 0.6351, 0.9047], ["O", 0.2282, 0.2465, 0.7229], ["O", 0.6688, 0.6092, 0.7815], ["O", 0.0105, 0.1982, 0.7325], ["Si", 0.3894, 0.9267, 0.4947], ["O", 0.4248, 0.8029, 0.6853], ["O", 0.3119, 0.5948, 0.8906], ["Al", 0.4849, 0.3049, 0.8691], ["O", 0.8649, 0.2869, 0.5337], ["O", 0.3133, 0.4983, 0.5872], ["O", 0.7635, 0.1862, 0.741], ["O", 0.9436, 0.8545, 0.6079], ["Al", 0.3274, 0.459, 0.8723], ["O", 0.0609, 0.0543, 0.9127], ["O", 0.163, 0.4714, 0.5351], ["Al", 0.9802, 0.5323, 0.6181], ["Si", 0.5387, 0.8399, 0.5546], ["Al", 0.7456, 0.9037, 0.6585], ["Si", 0.7124, 0.2615, 0.7053], ["Si", 0.2433, 0.5991, 0.6158], ["Si", 0.9167, 0.4737, 0.7985], ["Si", 0.551, 0.7779, 0.6938], ["O", 0.5336, 0.7751, 0.5937], ["Al", 0.3473, 0.6568, 0.9329], ["O", 0.5597, 0.7802, 0.8063], ["Si", 0.8549, 0.4145, 0.8733], ["O", 0.2602, 0.4583, 0.7103], ["O", 0.0433, 0.8413, 0.8871], ["O", 0.8961, 0.6414, 0.6077], ["O", 0.8122, 0.7743, 0.5568], ["O", 0.5942, 0.8372, 0.8787], ["Al", 0.8105, 0.4624, 0.6791], ["O", 0.2004, 0.8716, 0.5455], ["O", 0.6185, 0.7786, 0.5245], ["Si", 0.8528, 0.3386, 0.5762]]}, "definitions": "The barrier for holes is the channel's valence edge less the insulator's, and that for electrons is the insulator's conduction edge less the channel's. By our own rule, the glass's valence edge passes over one filled level for every 20 anions, which in oxides usually puts it 0.2 to 0.7 eV under the highest, and with nitrogen can put it further. Its conduction edge passes over up to as many empty levels that are spread over fewer than ten atoms.", "run_times": ["r²SCAN and HSE06 on the channel's crystal in our DFT code (8 atoms): 52 s on 16 vCPUs (AMD EPYC).", "melt, quench and vibrations of the glass with PET-MAD, 6 runs (112 atoms): 2,626 to 3,510 s each on 4 vCPUs (AMD EPYC).", "r²SCAN relaxation of the glass in our DFT code, 6 runs (112 atoms): 91 to 248 s each on 16 vCPUs (AMD EPYC, Intel Xeon).", "levels of the glass in our DFT code, once with HSE06 and twice with dielectric-dependent PBE0, 6 runs (112 atoms): 170 to 353 s each on 16 vCPUs (AMD EPYC, Intel Xeon).", "melt and quench of the insulator on the channel with PET-MAD, 10 runs (282 atoms): 1,444 to 2,206 s each on 16 vCPUs (AMD EPYC).", "r²SCAN relaxation of the stack in our DFT code, 10 runs (282 atoms): 277 to 1,041 s each on 16 vCPUs (AMD EPYC, Intel Xeon)."]}